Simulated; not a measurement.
{"formula": "BaPt(PO4)2", "space_group": "C2/m", "property": "relaxed structure and formation energy", "method": {"name": "r²SCAN", "program": "our DFT code", "known_error": "On oxides and halides in our tests, it missed measured formation enthalpies by 0.07 eV per atom and volumes by 1% on average. Its competing phases and elements may have used any of our builds. Put on one zero, their energies agreed within 0.13 meV per atom in nine of ten, but about one magnetic run in fifty ended in another state."}, "notes": ["A learned potential took the relaxation's first steps, and DFT finished it. No distortion of lower symmetry was looked for, except any that an order of spins or orbitals brings, so the crystal may be unstable against one.", "The values with spin–orbit coupling rest on a further run, with no atom moved. All the others leave it out. In our tests on six compounds, our DFT code and VASP differed by 0.01 eV per atom on average in the coupling's effect on the formation energy.", "The hull is built from a list of measured and predicted phases of these elements, in the same method. Most of those were relaxed by a learned potential and then loosely by DFT, which in a few left the potential's cell as it was.", "In our tests the cohesive energies of 22 transition metals missed by 0.4 eV per atom on average, and a compound carries its elements' errors in proportion.", "A label such as O1 counts that element's sites, in the structure's order.", "The formation energy is relative to bcc Ba, fcc Pt, black P (measured enthalpies usually start from red P or else from white P, which lies higher) and O₂ molecules.", "Our list of phases has no other structure of this formula, so none was compared.", "In our tests on compounds of Rh, Ir, Pd, Pt or Au with oxygen or a halogen, the gap in r²SCAN was typically 30 to 50% narrower than HSE06's, which may itself be too wide."], "values": {"formation_energy_eV_per_atom": -2.22, "energy_above_hull_meV_per_atom": 0, "cohesive_energy_eV_per_atom": 5.32, "band_gap_eV": 2.07, "gap_is_direct": false, "least_direct_gap_eV": 2.36, "density_g_per_cm3": 5.34, "volume_Å3_per_atom": 13.53, "magnetic_order": "none", "formation_energy_with_spin_orbit_eV_per_atom": -2.23, "band_gap_with_spin_orbit_eV": 2.15, "least_direct_gap_with_spin_orbit_eV": 2.35, "dimensions_of_bonding": 3, "is_polar": false, "nearest_neighbours_Å": {"P–O": 1.51, "Pt–O": 1.98, "Ba–O": 2.77}, "neighbours": {"Ba": "10 O (4 at 2.77, 2 at 2.78 and 4 at 3.11 Å)", "Pt": "6 O (2 at 1.98 and 4 at 2.00 Å) [PtO₆ octahedron, angles 84 to 96°]", "P": "4 O (1 at 1.51, 1 at 1.52 and 2 at 1.57 Å)", "O1": "1 P at 1.52 Å and 1 Pt at 1.98 Å (P–O–Pt 135°)", "O2": "1 P at 1.51 Å and 3 Ba (1 at 2.78 and 2 at 3.11 Å)", "O3": "1 P at 1.57 Å, 1 Pt at 2.00 Å (P–O–Pt 130°) and 1 Ba at 2.77 Å"}, "shortest_distances_of_other_pairs_Å": {"Ba–Pt": 3.92}, "lowest_mixture_of_other_formulas": [{"formula": "BaP2O6", "space_group": "P2_1/c", "share_of_atoms": 0.75, "formation_energy_eV_per_atom": -2.737, "structure_is_from": "the Materials Project"}, {"formula": "PtO2", "space_group": "Pnnm", "share_of_atoms": 0.25, "formation_energy_eV_per_atom": -0.625, "structure_is_from": "the Materials Project"}], "energy_above_that_mixture_meV_per_atom": -10}, "structure": {"cell": {"a": 8, "b": 5.206, "c": 7.832, "beta": 95.35}, "sites": [["Ba", "2a", 0, 0, 0], ["Pt", "2c", 0, 0, 0.5], ["P", "4i", 0.3742, 0, 0.6984], ["O", "4i", 0.2476, 0, 0.5405], ["O", "4i", 0.3147, 0, 0.8761], ["O", "8j", 0.0109, 0.2572, 0.311]], "relaxed_in": "r²SCAN", "before_relaxation": {"source": "a calculated one, made by putting other elements into a structure from the Materials Project or the Crystallography Open Database and relaxing it with the learned potential PET-OMat", "space_group": "C2/m", "cell": {"a": 8.204, "b": 5.237, "c": 7.947, "beta": 94.31}, "sites": [["Ba", "2a", 0, 0, 0], ["Pt", "2c", 0, 0, 0.5], ["P", "4i", 0.3674, 0, 0.6985], ["O", "4i", 0.243, 0, 0.5441], ["O", "4i", 0.31, 0, 0.8766], ["O", "8j", 0.0194, 0.2563, 0.3115]]}}, "notes_on_the_results": {"notes": ["Through its 10 O, Ba shares edges with 6 Ba, 2 Pt and 4 P, and corners with 2 P. Through its 6 O, Pt shares edges with 2 Ba, and corners with 6 P. Through its 4 O, P shares edges with 2 Ba, and corners with 1 Ba and 3 Pt.", "No moments survive from a start with parallel spins.", "The band gap is indirect, from the zone-boundary point k = (1, 0, 0) to the zone-boundary point k = (0.5, 0.5, 0). The least direct gap lies at a point near k = (0, 0.5, 0.5). Here k is in the reciprocal axes of the conventional cell."]}, "run_times": {"relaxation_and_ground_state": ["The learned potential PET-MAD, first guess at the structure, which DFT may not use (12 atoms): 16 s on 4 vCPUs (AMD EPYC).", "Our DFT code, r²SCAN single point, 3 runs (12 atoms): from 9 s (48 k-points) to 21 s (256 k-points) on 4 vCPUs (AMD EPYC), summing to 43 s.", "Our DFT code, r²SCAN relaxation (12 atoms, 64 k-points, 7 steps): 18 s on 4 vCPUs (AMD EPYC).", "Our DFT code, r²SCAN single point with band energies (12 atoms, 64 k-points, bands at 125 k-points): 7 s on 16 vCPUs (AMD EPYC).", "Our DFT code, r²SCAN single point with band energies, 2 runs (12 atoms, 64 k-points): 11 s (bands at 15 k-points) and 16 s (bands at 61 k-points) on 4 vCPUs (AMD EPYC).", "Our DFT code, r²SCAN+SOC single point with band energies (12 atoms, 48 k-points, bands at 13 k-points): 9 s on 16 vCPUs (AMD EPYC).", "Together these used 11 vCPU-minutes."]}}